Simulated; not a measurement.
{"formula": "Ti2NiRu", "space_group": "P4/mmm", "property": "optical response and colour of a metal", "method": {"name": "r²SCAN", "program": "dft", "known_error": "In our tests on 21 metals, its reflectance near 633 nm missed the measured one by 4 percentage points in the median, but by 19 to 28 in copper, TiN and AuAl₂, and in an earlier test by 38 in VN."}, "notes": ["The spectrum is that of independent particles, without local fields or spin–orbit coupling. The free electrons' damping isn't calculated, but taken as 0.1 eV. The transitions between bands are smeared by 0.1 eV, and their lifetimes, which would smooth peaks and dips, are left out.", "A reflectance is a flat surface's at normal incidence, and the colour is that of its mirror reflection in daylight. They and ε are means over polarisations. The film is free-standing and has that mean ε, and the sunlight is AM1.5G. The sphere is far smaller than the wavelength, and a value for a range is a mean over photon energy. The dip is the lowest clear local minimum from 390 to 750 nm, and its place is only rough.", "These are the figures of the magnetic order that is given, and can change much with that order. The plasma energy and colour can be far off if the moments are false.", "The lowest plasmon is taken as the first energy at which ε₁ rises through zero with an ε₂ under 2, or under 5 if that zero is sharp. The strongest peak of energy loss can lie far higher. Over 8 eV ε₁ often grazes zero, so the plasmon can be many eV wide, and another zero could have counted. Its energy hasn't been tested against measurement.", "The remaining notes are on the crystal's structure and ground state.", "r²SCAN can give a metal moments that are too large, or that the real one lacks, and can choose the wrong order."], "values": {"unscreened_plasma_energy_of_free_electrons_eV": 3.28, "least_unscreened_plasma_energy_over_polarisations_eV": 2.99, "polarisation_of_plasmon_and_onset": "along c", "lowest_plasmon_eV": 14.55, "interband_onset_eV": null, "reflectance_percent": {"450 nm": 50, "550 nm": 49, "633 nm": 52, "650 nm": 52}, "permittivity_at_633_nm": {"ε1": 9.0, "ε2": 24}, "dip_in_reflectance": {"wavelength_nm": 480, "reflectance_percent": 49}, "interband_ε2": {"0.5 eV": 65, "0.75 eV": 50, "1 eV": 29, "1.25 eV": 23, "1.5 eV": 22, "2 eV": 23, "3 eV": 28, "5 eV": 14}, "colour_CIELAB": {"L*": 76, "a*": 3, "b*": 0, "C*": 3}, "sunlight_absorbed_by_an_opaque_piece_percent": 45, "daylight_through_a_10_nm_film_percent": 21, "width_of_hyperbolic_range_eV": 0.0, "absorption_of_a_small_sphere_in_water_um2_per_um3": {"400 to 700 nm": 8.4, "700 to 1350 nm": 4.8}, "mean_interband_ε2_from_800_to_2500_nm": 35}, "structure": {"cell": {"a": 3.068, "c": 5.924}, "sites": [["Ti", "2g", 0, 0, 0.2448], ["Ni", "1c", 0.5, 0.5, 0], ["Ru", "1d", 0.5, 0.5, 0.5]], "relaxed_in": "r²SCAN", "starting_structure": "a calculated one from the Alexandria database"}, "ground_state": {"method": "r²SCAN", "program": "dft", "energy_above_hull_meV_per_atom": 40, "magnetic_order": "antiferromagnetic"}, "notes_on_the_results": {"notes": ["The free electrons' plasma energy is 3.28 eV (3.0 across c and 3.8 along c). The plasmon is given for light polarised along c, where the crystal conducts best. That polarisation's ε₁ first rises through zero at 1.13 eV, but with an ε₂ of 22 that is too damped to count as a plasmon. The lowest zero that is sharp, or has little loss, is the plasmon at 14.55 eV.", "Up to 8 eV, the mean ε₂ of the transitions between bands has a local peak of 30 at 3.1 eV. For light polarised along c, the ε₂ of the transitions between bands is already over 1 at 0.3 eV, the lowest energy that is looked at, so no onset is given. A clear window, in which it stays under 1 just above the plasmon, is looked for only where the plasmon lies under 5 eV.", "The absorption of a small sphere of it in water has no strong, clear peak between 0.5 and 5 eV, but rises to 34 μm² per μm³ by 5 eV. The sphere's plasmon needs ε₁ near −3.5 and a small ε₂.", "From 3.39 eV to 3.58 eV, ε₁ is negative for one polarisation and positive for another, and that is the widest of several such stretches. But to count as hyperbolic it has to be larger in size than ε₂ in both, and no such range is 0.05 eV wide. Within that stretch it comes nearest at 3.48 eV, where ε is −0.96 + 25i across c and 0.78 + 25i along c."]}, "run_times": {"this_property": ["r²SCAN single point with independent-particle optics (8 atoms, 1,944 k-points, 134 bands, k·p interpolation between the k-points, spin-polarised): 98 s on 16 vCPUs (AMD EPYC)."]}}